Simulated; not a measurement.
{"formula": "SrMoN3", "space_group": "P1", "property": "point defect", "of": {"defect": "S on N's site", "site": ["N", "1a", 0.5531, 0.8701, 0.6455]}, "method": {"name": "DD-RSH-CAM supercell at one k-point, with the atoms held where r²SCAN left them after a search in PBEsol, and corrected for its size", "program": "VASP 6.6.1, with our DFT code for the band gap and the permittivities, and pydefect 0.10.1 for the correction", "known_error": "Seventeen donors' levels were 0.19 eV from measured ones on average, but the six deeper than 0.1 eV were 0.4 off and the worst 1.7."}, "notes": ["VASP then ran DD-RSH-CAM on three of the defect's structures and on the perfect cell, with the atoms held. Those are the states that were stable in r²SCAN or might become so, and the hybrid hasn't tested any other charge. The valence-band top is the perfect cell's highest level, moved by r²SCAN's step from its k-point to the true top, and the gap of 1.6 eV is DD-RSH-CAM's by our DFT code. DD-RSH-CAM's share of exact exchange falls from 100% at short range to 12% at long range, which is the inverse of the crystal's electronic permittivity, and is half way between at 0.4 Å. Where a band edge is made of d levels whose shell isn't full, DD-RSH-CAM's gap can be far too wide: by 1 to 3 eV in the monoxides from MnO to NiO (Liu et al., 2020, J. Phys.: Condens. Matter 32, 015502). In our tests it is 0.7 eV too wide in TiO₂, whose shell is empty, and in LiCoO₂, whose cobalt has no moment, it is 6.5 eV where HSE06 gives 4.2.", "Only the nearest neighbours are listed, so longer bonds may be left out."], "caution": "Some of these results are doubtful; see the notes after them.", "values": {"host_band_gap_eV": 1.55, "stable_charges": [1, 0], "further_charges_may_be_stable": true, "transition_levels": [{"charges": "+1/0", "above_valence_band_eV": null, "below_conduction_band_eV": null}]}, "structure": {"cell": {"a": 3.665, "b": 6.319, "c": 6.616, "alpha": 109.94, "beta": 96.42, "gamma": 90.7}, "sites": [["Sr", "1a", 0, 0, 0], ["Sr", "1a", 0.0637, 0.5366, 0.4672], ["Mo", "1a", 0.4763, 0.5125, 0.984], ["Mo", "1a", 0.5392, 0.037, 0.4802], ["N", "1a", 0.0642, 0.1056, 0.4229], ["N", "1a", 0.5127, 0.337, 0.1422], ["N", "1a", 0.5221, 0.8096, 0.1673], ["N", "1a", 0.5531, 0.8701, 0.6455], ["N", "1a", 0.6517, 0.3822, 0.6819], ["N", "1a", 0.9462, 0.4907, 0.8427]], "relaxed_in": "r²SCAN", "starting_structure": "a calculated one from the Alexandria database"}, "ground_state": {"method": "r²SCAN", "program": "our DFT code", "energy_above_hull_meV_per_atom": 54, "magnetic_order": "none"}, "notes_on_the_results": {"notes": ["Charges from +1 to −1 were calculated, in a supercell of 60 atoms whose images lie 9.7 Å apart. There, at one mean-value k-point, away from Γ, VASP relaxed eleven defect structures with PBEsol, and then, with r²SCAN, the best at each charge that the defect held. A relaxation stops, often at its first step in the second functional, once it is predicted to gain under 4 meV more in the first or 8 meV in the second, and that gain is counted. One that runs out of steps may have up to 50 meV left. The size correction (after Kumagai and Oba) uses a static permittivity of 13 to 22 by axis. Of three sites it is on the one that is lowest at a charge of +1, by 0.36 and 0.83 eV in PBEsol. Its other charges were started only there, and on another site its levels may differ. Of the six sites that N has, only three were calculated.", "A carrier that is widely spread in r²SCAN isn't shown to be localised in the hybrid. In so small a cell its exchange with itself and the size correction then make its level too deep, so that isn't settled.", "A charge of −1 isn't counted, since its last carriers may belong to the host, and stay near the defect only in so small a cell. But it may be a real state of the defect.", "As the Fermi level rises through the gap, the defect's charge seems to go from +1 to 0, then −1. (+1/0) isn't settled, and came out 1.29 eV above the valence-band top and 0.27 eV below the conduction-band bottom. (0/−1) isn't settled, and came out 1.41 eV above the valence-band top and 0.15 eV below the conduction-band bottom.", "Counting from the valence-band top, the study from r²SCAN's energies, in HSE06's gap of 1.4 eV, has (+1/0) shallow, about 0.046 eV from the conduction-band bottom by a hydrogen-like model.", "At a charge of +1, it has 1 Mo at 2.27 Å and 2 Sr at 2.71 to 2.75 Å, where N had 1 Mo at 1.76 Å and 2 Sr at 2.58 to 2.61 Å. At a charge of 0, with one unpaired electron and 56% of the atoms' spin on four Mo, it has 1 Mo at 2.28 Å and 2 Sr at 2.71 to 2.76 Å, where N had 1 Mo at 1.76 Å and 2 Sr at 2.58 to 2.61 Å. At a charge of −1, it has 1 Mo at 2.29 Å and 2 Sr at 2.70 to 2.78 Å, where N had 1 Mo at 1.76 Å and 2 Sr at 2.58 to 2.61 Å.", "At a charge of 0, DD-RSH-CAM leaves a force of 1.0 eV/Å, net of any in the perfect cell, on an atom, so that state might gain up to some tenths of an eV by relaxing.", "At a charge of −1 the extra electrons spread widely from each of the search's usual starting structures that settled in PBEsol, whose conduction band lies too low. So three distorted starting structures were relaxed again at a k-point where that band lies 0.16 eV higher. None gave a settled structure with those electrons localised in the gap. A DX centre isn't ruled out.", "The remaining notes are on the crystal's structure and ground state.", "Learned potentials relaxed some other structures of this formula and put them higher, and DFT didn't calculate them, so one may still be lower.", "At its size, the gap in r²SCAN is typically 20 to 40% too narrow, by our tests, and can be under half the real one."]}, "run_times": {"this_property": ["Our DFT code, r²SCAN DFPT permittivity and Born charges with their ground state (10 atoms, 180 k-points, further k-points of its own for the field's response): 22 s on 16 vCPUs (AMD EPYC).", "Our DFT code, RPA@r²SCAN dielectric matrix at one q-point with its ground state (10 atoms, 4 k-points, 1,283 empty bands, 150 eV screening cutoff): 26 s on 16 vCPUs (AMD EPYC).", "Our DFT code, DD-RSH-CAM single point (10 atoms, 128 k-points): 2.5 min on 16 vCPUs (Intel Xeon).", "Our DFT code, DD-RSH-CAM's screened stand-in single point with band energies (10 atoms, 128 k-points, bands at 4 k-points): 5.0 min on 16 vCPUs (Intel Xeon).", "Our DFT code, r²SCAN single point (10 atoms, 60 k-points): 8 s on 4 vCPUs (AMD EPYC).", "Our DFT code, HSE06 single point with band energies (10 atoms, 128 k-points, bands at 4 k-points): 2.5 min on 16 vCPUs (AMD EPYC).", "Our DFT code, r²SCAN single point with band energies (10 atoms, 128 k-points, bands at 4 k-points): 14 s on 4 vCPUs (AMD EPYC).", "Our DFT code, r²SCAN DFPT Γ-point phonons, permittivity and Born charges with their ground state (10 atoms, 180 k-points, further k-points of its own for the field's response): 71 s on 16 vCPUs (AMD EPYC).", "pydefect, finite-size charge corrections, 13 runs: 2 to 3 s each on 4 vCPUs, summing to 29 s.", "Its runs, timed or not, include those on the perfect crystal, and the semilocal search for the defect's structures."]}}